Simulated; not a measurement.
{"formula": "ZnF2", "space_group": "P4_2/nmc", "property": "effective masses", "method": {"name": "r²SCAN without spin–orbit coupling or phonons, as the bare bands' conductivity masses, averaged over each edge's carriers at 300 K", "program": "The DFT code and BoltzTraP2 26.3.1", "known_error": "In our tests against HSE06 with spin–orbit coupling, r²SCAN's mean masses were 8% off for the electrons of 12 semiconductors and 13% off for the holes of nine, which were mostly too light."}, "notes": ["A carrier's mass is the harmonic mean over directions.", "The distance to the next band is the least at one k-point, among the states within 0.1 eV of the edge.", "Coordinates of k are in the reciprocal axes of the conventional cell.", "The remaining notes are on the crystal's structure and ground state.", "The gap of a halide in r²SCAN is typically 25 to 35% too narrow, by our tests."], "caution": "The crystal's structure or ground state is in some doubt; see the notes after the results.", "values": {"electron_mass_mₑ": 0.44, "electron_masses_by_direction_mₑ": {"in the ab plane": 0.44, "along c": 0.46}, "electron_density_of_states_mass_mₑ": 0.44, "effective_density_of_conduction_states_at_300_K_per_cm3": 7.3e+18, "conduction_bottom_at": "Γ", "distance_to_the_next_conduction_band_eV": 4.19, "hole_mass_mₑ": 2.6, "hole_masses_by_direction_mₑ": {"in the ab plane": 2.0, "along c": 7.7}, "hole_density_of_states_mass_mₑ": 7.2, "effective_density_of_valence_states_at_300_K_per_cm3": 4.9e+20, "valence_top_at": "near k = (0.21, 0.21, 0)", "distance_to_the_next_valence_band_eV": 0.26}, "structure": {"origin_choice": 2, "cell": {"a": 3.503, "c": 5.432}, "sites": [["Zn", "2a", 0.75, 0.25, 0.75], ["F", "4d", 0.25, 0.25, 0.0891]], "relaxed_in": "r²SCAN", "starting_structure": "a calculated one from the Open Quantum Materials Database"}, "ground_state": {"method": "r²SCAN", "program": "dft", "energy_above_hull_meV_per_atom": 64, "magnetic_order": "none"}, "notes_on_the_results": {"notes": ["The remaining notes are on the crystal's structure and ground state.", "The crystal lies 64 meV per atom above another structure of this formula, a measured one (COD 2103615) in space group P4_2/mnm."]}, "run_times": {"this_property": ["r²SCAN single point with band energies, 7 runs (6 atoms, 150 k-points): from 6 s (bands at 19 k-points) to 16 s (bands at 287 k-points) on 4 vCPUs (Intel Xeon), summing to 78 s.", "BoltzTraP2, band interpolation and Boltzmann transport (6 atoms, 4 bands, 602 irreducible k-points): 42 s on 4 vCPUs (AMD EPYC).", "Together these used 8.0 vCPU-minutes."]}}